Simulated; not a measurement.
{"formula": "Ca2Pd9As3", "space_group": "C2/c", "property": "orbital make-up of the electronic states", "method": {"name": "r²SCAN, with Löwdin's projections of the states", "program": "our DFT code", "known_error": "In our tests on 61 crystals, our DFT code and VASP agreed within 0.05 eV on a centre and 1 point on a share nine times in ten, but another choice of orbitals often changes a share by 10 to 60% of itself, and typically moves a centre by 0.1 eV, or by 0.3 for an early metal's d and 0.7 for a metal's p."}, "notes": ["Our DFT code projects the states on free atoms' orbitals, made orthogonal by Löwdin's method, and our own script averages over energy, so counts and shares are approximate.", "A shell's centre is the mean energy of the middle 80% of its filled states, over all its element's atoms, and its marks are the means around their 10% and 90% points. Its count includes its share of the bonds, so a formally empty shell has one too.", "Energies are from the Fermi level, and states are counted down to −12 eV, or −17 for As 4s and As 4p. A shell may have gaps between its marks, so its centre is a mean and needn't be a level. Weight in a distant band can pull a mark far out, and the centre too.", "Densities of states are of both spins, and are converged to about 5%, except beside narrow peaks and in dips. Those at the Fermi level are averaged over about 0.1 eV, so beside a steep edge they take in its tail.", "The rest of the states lies in shells that aren't named, such as most elements' outer s, or in no orbital, as between the atoms. Most metals' empty p shells aren't projected on, so their neighbours' counts and shares take in part of that weight.", "The empty d shell of Ca is projected on for the shares, and not for the counts.", "The d shell of Ca is wide enough to take in part of the neighbours' states, so its weight at the Fermi level can be too high."], "structure": {"cell": {"a": 13.631, "b": 7.611, "c": 10.123, "beta": 116.37}, "sites": [["Ca", "8f", 0.1739, 0.0876, 0.2441], ["Pd", "4e", 0, 0.3548, 0.25], ["Pd", "8f", 0.0544, 0.0624, 0.9148], ["Pd", "8f", 0.0932, 0.4069, 0.0271], ["Pd", "8f", 0.1041, 0.3198, 0.748], ["Pd", "8f", 0.232, 0.4145, 0.4375], ["As", "4c", 0.25, 0.25, 0], ["As", "8f", 0.0895, 0.2431, 0.5049]], "relaxed_in": "r²SCAN", "starting_structure": "a calculated one from the Alexandria database"}, "values": {"filled_shells": {"Pd 4d": {"electrons_per_atom": 9.3, "centre_eV": -2.99, "lower_mark_eV": -4.9, "upper_mark_eV": -1.4}, "As 4s": {"electrons_per_atom": 1.6, "centre_eV": -12.11, "lower_mark_eV": -12.7, "upper_mark_eV": -5.6}, "As 4p": {"electrons_per_atom": 3.6, "centre_eV": -4.57, "lower_mark_eV": -6.4, "upper_mark_eV": -0.7}}, "states_at_the_fermi_level_per_eV_per_atom": 0.49, "mean_states_per_eV_per_atom_in_ranges_from_the_fermi_level": {"−1.5 to 0 eV": 0.6, "−0.3 to 0 eV": 0.49, "0 to 0.3 eV": 0.43, "0 to 1.5 eV": 0.35}, "shares_at_the_fermi_level_percent": {"Pd 4d": 48, "As 4p": 24, "Ca 3d": 7, "As 4s": 4, "the rest": 18}, "states_at_the_fermi_level_per_eV_per_atom_of_its_element": {"Ca 3d": 0.23, "Pd 4d": 0.37, "As 4s": 0.093, "As 4p": 0.55}}, "ground_state": {"method": "r²SCAN", "program": "our DFT code", "energy_above_hull_meV_per_atom": 20, "magnetic_order": "none"}, "notes_on_the_results": {"notes": ["Within 1.5 eV of the Fermi level the density of states, per eV and atom and averaged over about 0.1 eV, is highest (1.31) at the lower end of that range. Within 1.5 eV of the Fermi level it is lowest (0.27) at +0.75 eV."]}, "run_times": {"this_property": ["Our DFT code, r²SCAN single point with density of states, 2 runs (28 atoms, 6×6×6 k-mesh, 10×10×10 k-mesh for the density of states): 10 min each on 16 vCPUs (Intel Xeon).", "Of these, the runs added for the analysis of the shells (methods run: r²SCAN) used 2.8 vCPU-hours.", "Of these, the runs added for the analysis of the Fermi level (methods run: r²SCAN) used 2.7 vCPU-hours.", "A calculation may also rest on runs that weren't added for it."]}}